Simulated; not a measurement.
{"formula": "Y5In3", "space_group": "Cmmm", "property": "magnetic ground state among collinear orders", "method": {"name": "r²SCAN", "program": "dft", "known_error": "On metals with no moment on V to Ni or in an f shell in our tests, it told rightly whether a magnet has a net moment or is an antiferromagnet in 4 of 7, gave moments to 7 of 18 that have no magnetic order, and made weak magnets' moments several times too large. Its competing phases and elements may have used any of our builds. Put on one zero, their energies agreed within 0.13 meV per atom in nine of ten, but about one magnetic run in fifty ended in another state."}, "notes": ["The moments are spins alone, and a site's is that within a sphere whose radius is about 0.4 of its atom's shortest bond.", "A label such as Y1 counts that element's sites, in the structure's order.", "r²SCAN can give a metal moments that are too large, or that the real one lacks, and can choose the wrong order."], "caution": "Some of these results are doubtful; see the notes after them.", "structure": {"cell": {"a": 7.79, "b": 11.011, "c": 5.286}, "sites": [["Y", "2a", 0, 0, 0], ["Y", "4e", 0.25, 0.25, 0], ["Y", "4h", 0.2819, 0, 0.5], ["In", "2b", 0.5, 0, 0], ["In", "4j", 0, 0.2118, 0.5]], "relaxed_in": "r²SCAN", "starting_structure": "a calculated one from the Alexandria database"}, "values": {"magnetic_order": "antiferromagnetic", "kind_of_order_is_decided_in_this_method": true, "net_moment_μB_per_formula_unit": 0.0, "site_moments_μB": {"Y1": [0.59, -0.59], "Y2": [0.24, -0.24], "In1": [0.06, -0.06]}, "list_of_orders": [{"order": "the ground state's order (spins opposed in all of the Y1–Y1 pairs at 5.27 Å, all of the Y2–Y2 pairs at 5.27 Å and none of the Y1–Y1 pairs at 6.74 Å)", "energy_meV_per_magnetic_atom": -23}, {"order": "spins opposed in none of the Y1–Y1 pairs at 5.27 Å and all at 6.74 Å (0.6 μB on only 1/3 of the Y)", "energy_meV_per_magnetic_atom": -13.0}, {"order": "parallel spins", "energy_meV_per_magnetic_atom": 0}]}, "ground_state": {"method": "r²SCAN", "program": "dft", "energy_above_hull_meV_per_atom": 94}, "notes_on_the_results": {"notes": ["By their coarse meshes of k-points, the list's energies can be several meV off.", "Another structure of this formula, one built by analogy in space group I4/mcm, lies 91 meV per atom below the crystal.", "Spins are opposed in all of the Y1–Y1 pairs at 5.29 Å and in none at 6.74 Å. The spins form alternating (001) layers, 5.3 Å apart.", "This is the lowest state found from 11 collinear starts. The list's distances and energies, per magnetic atom, are from rougher runs with fewer k-points, on the structure relaxed from parallel spins. With the two compared states relaxed and with the full k-points, this state lies 32 meV per magnetic atom below parallel spins. The list leaves out further states, from +3.7 up. The atoms that count as magnetic here are 1/5 of the Y."]}}